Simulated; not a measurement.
{"formula": "CrSbI6", "space_group": "C2", "property": "refractive index and optical absorption", "method": {"name": "r²SCAN+U+rVV10 by independent particles, moved to HSE06's gap, without excitons, local fields, phonons or spin–orbit coupling", "program": "dft", "known_error": "We have no test on magnets, and in our tests on 54 other crystals with direct gaps over 1.2 eV, it missed the refractive index measured below the gap by 3% on average."}, "notes": ["The onsets share the error of HSE06's gap. In our tests on 44 magnetic insulators of 3d metals, HSE06 missed the measured gap, mostly an edge of absorption, by 0.7 eV on average, and was usually too wide.", "Coordinates of k are in the reciprocal axes of the conventional cell.", "The remaining notes are on the crystal's structure and ground state.", "In our tests on five chlorides and bromides, the gap in r²SCAN with a U was up to 1.5 eV too narrow.", "r²SCAN+U+rVV10 can choose the wrong magnetic order, or give one to a crystal that really has none."], "caution": "Some of these results are doubtful; see the notes after them.", "structure": {"cell": {"a": 7.218, "b": 12.526, "c": 7.165, "beta": 109.21}, "sites": [["Cr", "2a", 0, 0, 0], ["Sb", "2a", 0, 0.6668, 0], ["I", "4c", 0.2331, 0.8476, 0.2478], ["I", "4c", 0.2302, -0.0014, 0.7605], ["I", "4c", 0.2312, 0.1537, 0.2445]], "relaxed_in": "r²SCAN+U+rVV10 (U = 1 eV on Cr)", "starting_structure": "a calculated one from the Open Quantum Materials Database"}, "values": {"refractive_index_at_long_wavelengths": 2.61, "electronic_permittivity": 6.8, "refractive_index_at_589_nm": 3.06, "refractive_index_at_589_nm_by_polarisation": {"nearly perpendicular to the ab plane": 2.94, "along b": 3.11, "at 3° from a": 3.12}, "birefringence_at_long_wavelengths": 0.11, "birefringence_at_589_nm": 0.174, "abbe_number": null, "onset_of_direct_absorption_at_1_per_μm_eV": 1.65, "onset_above_band_gap_eV": 0.24, "onset_of_direct_absorption_at_10_per_μm_eV": 2.33, "direct_absorption_at_589_nm_per_μm": 1.2, "efficiency_of_an_ideal_solar_cell_0.5_μm_thick_by_direct_absorption_percent": 23.0}, "ground_state": {"method": "r²SCAN+U+rVV10", "program": "dft", "energy_above_hull_meV_per_atom": 19, "magnetic_order": "ferromagnetic"}, "notes_on_the_results": {"notes": ["Every transition is moved up by 0.59 eV, which makes the least direct gap 1.59 eV, as in HSE06. The band gap in HSE06 is 1.41 eV, and without phonons nothing is absorbed between the two.", "The transition across r²SCAN+U+rVV10's least direct gap, at a point near k = (0.15, 0.41, 0.26), is weak: its Kane energy 2|p|²/m is 0.03 eV, as a mean over polarisations. The first transition at that point whose mean Kane energy is 1 eV or more lies 1.59 eV higher.", "Some polarisation reaches 1 per μm at 1.62 eV, and at 1.71 eV all of them do, a spread of 0.09 eV. The first polarisation lies at 19° from c and the last at 34° from a, 85° apart.", "Up to 9 eV, the mean ε₂, smoothed by 0.1 eV, has peaks of 0.81 at 1.8 eV, 3.2 at 2.4 eV and 12 at 3.6 eV.", "Light of 589 nm lies above the direct gap, so the index there is the real part of a complex one, which we haven't tested and which can change fast with the wavelength. The mean index rises by 0.0551 from 656 to 486 nm, for an Abbe number of 37.5, which doesn't count, since the crystal absorbs at or near those wavelengths.", "Sunlight (AM1.5G) offers 32.4 mA/cm² above the band gap of 1.41 eV, of which a film 500 nm thick on a mirror, with no reflection at its front, absorbs 22.6 by direct transitions. With only the radiative loss of a perfect absorber with that gap, a film's efficiency would be 23.0%.", "In a magnet one shift for all transitions is crude, and those within an ion's own shell, which colour many such crystals, are missing. Local fields would lower the index and the absorption most for light polarised perpendicular to its layers. In our tests on four layered semiconductors, that index less the one within the layers was 0.2 to 0.6 too high, so a large birefringence may be half the real one, and a small one many times too small or of the wrong sign. If p, d or f levels of Sb and I form a band edge, spin–orbit coupling mixes them, which can brighten a weak or forbidden transition, though not one that parity forbids, and can shrink the spread between polarisations."]}, "run_times": {"this_property": ["HSE06 single point with band energies (8 atoms, 3×3×3 k-mesh, bands at 9 k-points, spin-polarised): 90 s on 16 vCPUs (Intel Xeon).", "r²SCAN+U+rVV10 single point with independent-particle optics (8 atoms, 160 k-points, 40-point k-mesh for the optics, 124 bands, k·p interpolation between the k-points, spin-polarised): 85 s on 16 vCPUs (Intel Xeon).", "r²SCAN+U+rVV10 single point with independent-particle optics (8 atoms, 160 k-points, 1 k-point for the optics, 20 empty bands, spin-polarised): 1.8 min on 16 vCPUs (Intel Xeon).", "Together these used 75 vCPU-minutes."]}}